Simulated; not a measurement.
{"formula": "Rb3K3CrI8", "space_group": "C2/m", "property": "magnetocrystalline anisotropy and orbital moments", "method": {"name": "r²SCAN with spin–orbit coupling, in the projected form, by second variation", "program": "dft", "known_error": "Our tests hardly cover such a crystal, and so don't give its error. r²SCAN has no unique form for spins that can tilt. On 60 random magnets with small cells, in the DFT code but with older PAW data and coarser k-meshes, the spin–orbit part in its multicollinear form, which we trust less, differed from the projected form's by a median of 21%, and had the other sign for 6. In the projected form, second variation came within 10% of self-consistent runs for 56 of the 58 of those that had both."}, "notes": ["These values belong to the calculated collinear order, which may well not be the real one, and another order would have others.", "An element's sites are numbered as they come in the structure.", "The remaining notes are on the crystal's structure and ground state.", "In our tests on five chlorides and bromides, the gap in r²SCAN with a U was up to 1.5 eV too narrow.", "r²SCAN+U+rVV10 can choose the wrong magnetic order, or give one to a crystal that really has none.", "With a U, an order of the d orbitals can distort a crystal far more than it really does."], "caution": "Some of these results are doubtful; see the notes after them.", "structure": {"cell": {"a": 17.119, "b": 9.841, "c": 10.087, "beta": 124.44}, "sites": [["Rb", "2a", 0, 0, 0], ["Rb", "4e", 0.25, 0.25, 0], ["K", "2d", 0, 0.5, 0.5], ["K", "4f", 0.25, 0.25, 0.5], ["Cr", "2c", 0, 0, 0.5], ["I", "4i", 0.2364, 0, 0.7282], ["I", "4i", 0.2545, 0, 0.2627], ["I", "8j", 0.0031, 0.2033, 0.3058]], "relaxed_in": "r²SCAN+U+rVV10 (U = 1 eV on Cr)", "starting_structure": "a calculated one from the Alexandria database"}, "values": {"anisotropy_constant_MJ_per_m3": 0.049, "anisotropy_energy_meV_per_magnetic_atom": 0.21, "easy_axis": "[0.98 0 1]", "direction_is_clear_of_the_known_error": null, "spin_magnetisation_T": 0.07, "orbital_moments_μB": {"spins along [0.98 0 1]": {"Cr": 0.028, "I3": 0.01}, "spins along [−0.03 0 1]": {"Cr": 0.018, "I3": 0.006}}}, "ground_state": {"method": "r²SCAN+U+rVV10", "program": "dft", "energy_above_hull_meV_per_atom": 41, "magnetic_order": "ferromagnetic", "kind_of_order_is_decided_in_this_method": false}, "notes_on_the_results": {"notes": ["These values may be far off, even in sign, since it is an insulator whose Cr has 4 of one spin's d orbitals, and none of the other's, over 80% full.", "Spin–orbit coupling is added to the collinear state by second variation. In r²SCAN the spin moments within atomic spheres are Cr 3.76 μB. This calculation leaves out the U, so its moments and gap differ from the ground state's. Without spin–orbit coupling, and on a rough k-mesh, the gap is about 1.0 eV.", "The easiest direction comes out as [0.98 0 1]. Spins along [−0.03 0 1] cost 0.214 meV per magnetic atom more, and along b, the hardest, 0.218. The barrier between the first two is K = 0.049 MJ/m³. In our tests on insulators semilocal functionals have missed by as much as this K, so which direction is easiest is in some doubt.", "In meV per magnetic atom, the energy along [−0.03 0 1] less that along [0.98 0 1] is made of +0.212 from spin–orbit coupling in second variation and +0.002 from the dipolar fields between the atoms (without a sample's shape). Half the change in each element's spin–orbit energy is Rb −0.002, K +0.000, Cr +0.042, I +0.158. That splits what two elements cause together equally between them, and would add up to the first part if second order were exact.", "Orbital moments are means over a site's atoms, projected on orthogonalised (Löwdin) atomic orbitals, in second variation, and positive where parallel to the atom's spin.", "The anisotropy field 2|K|/M would be 1.85 T and the hardness 3.73, but no field, magnetic hardness or energy product is given as a value where μ₀M is under 0.2 T.", "The dipolar part is summed over the spin density of the run without spin–orbit coupling. It leaves out each atom's field on itself, taking an atom to be all the points that lie nearest to it. With touching spheres as the atoms, it would be +0.006 meV per magnetic atom, in place of +0.002.", "In its projected form, r²SCAN sees the spin density only along the direction that is being tested, so a tilt of the spins away from that direction has no exchange field.", "The finest k-mesh has 216 points, with a smearing of 0.05 eV. The directions are compared by their free energies at that smearing. The PAW data and the cutoff, of 528 eV, are the defaults of the DFT code.", "The anisotropy is for 0 K, and includes the dipolar energy. We haven't tested the orbital moments against measurements. The anisotropy belongs to the distorted crystal, and can be quite different in space group R-3m, with which the relaxation began.", "The remaining notes are on the crystal's structure and ground state.", "The crystal's relaxation moved far from the starting structure.", "The crystal's relaxation began in space group R-3m with 15 atoms in the primitive cell, and didn't keep that symmetry.", "The magnetic order is undecided, since the lowest states are too close to rank with confidence. The spins lie 9.8 Å or more apart and hardly couple, so they would be paramagnetic at all but the lowest temperatures."]}, "run_times": {"this_property": ["r²SCAN single point, 2 runs (15 atoms, spin-polarised): 26 s (3×3×3 k-mesh) and 29 s (16 k-points) on 8 vCPUs (Intel Xeon).", "NumPy and SciPy, dipolar sum over the spin density: 17 s on 8 vCPUs (Intel Xeon).", "r²SCAN single point with force-theorem magnetic anisotropy, continued from the converged state (15 atoms, 3×3×3 k-mesh, 6×6×6 k-mesh for the non-self-consistent bands, spin-polarised): 3.3 min on 8 vCPUs (Intel Xeon).", "Together these used 36 vCPU-minutes."]}}